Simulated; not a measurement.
{"formula": "BaWO4", "space_group": "I4_1/a", "property": "point defect", "of": {"defect": "interstitial H"}, "method": {"name": "r²SCAN supercell at one k-point, searched from several starting structures in PBEsol, relaxed in VASP, given its energies by single points in our DFT code, corrected for its size, and set against HSE06's band edges", "program": "VASP 6.6.1 for the supercells' structures, with our DFT code for their energies, our DFT code for the band edges and the permittivity, and pydefect 0.10.1 for the correction", "known_error": "Hydrogen's levels were 0.07 eV from measured ones on average in eight semiconductors, though in wide gaps it came out deep where a shallow state is also seen; formation energies were 0.5 eV off for Schottky and Frenkel pairs, nearly all in halides, and a like calculation of neutral oxygen vacancies was 0.8 eV off. All those tests but the oxygen vacancies' had VASP's energies for the supercells, and not our DFT code's. The cells weren't relaxed again in our DFT code, which would usually change the energies only slightly."}, "notes": ["Charges from +1 to −1 were calculated, in a supercell of 60 atoms whose images lie 10.9 Å apart. There, at one mean-value k-point, away from Γ, VASP relaxed ten defect structures with PBEsol, and then, with r²SCAN, the best at each charge that the defect held. A relaxation stops, often at its first step in the second functional, once it is predicted to gain under 4 meV more in the first or 8 meV in the second, and that gain is counted. One that runs out of steps may have up to 50 meV left. The size correction (after Kumagai and Oba) uses a static permittivity of 7.6 to 9.2 by axis.", "Only its likeliest places were calculated, so a lower one may have been missed. Only the nearest neighbours are listed, so longer bonds may be left out. In such a compound of W, HSE06's gap may be too wide as well as too narrow, and the levels' depths err with it. The edges' error also passes into the formation energies of charged states, and of those with a shallow or localised carrier.", "The remaining notes are on the crystal's structure and ground state.", "In a wide-gap oxide of Ti, V, Nb, Ta, Mo or W, the gap in r²SCAN is typically 0 to 15% below the measured edge of absorption, by our tests."], "structure": {"origin_choice": 2, "cell": {"a": 5.643, "c": 12.684}, "sites": [["Ba", "4a", 0, 0.25, 0.125], ["W", "4b", 0, 0.25, 0.625], ["O", "16f", 0.125, 0.0196, 0.7036]], "relaxed_in": "r²SCAN", "starting_structure": "a calculated one from the Materials Project"}, "values": {"host_band_gap_eV": 6.32, "stable_charges": [1, -1], "transition_levels": [{"charges": "+1/-1", "above_valence_band_eV": 4.15, "below_conduction_band_eV": 2.17}], "formation_energy_with_fermi_level_at_valence_band_top_eV": {"+1": -1.96, "0": 2.83, "-1": 6.34}, "formation_energy_with_fermi_level_in_mid_gap_eV": 1.2, "growth_for_these_energies": {"favours_the_defect": "most", "chemical_potentials_from_elements_at_0_K_eV": {"H": -0.71}, "in_equilibrium_with": ["H₂ gas at 1000 K and 1 bar"]}}, "ground_state": {"method": "r²SCAN", "program": "our DFT code", "energy_above_hull_meV_per_atom": 0, "magnetic_order": "none"}, "notes_on_the_results": {"notes": ["Aligned by the mean electrostatic potential, HSE06's valence-band top lies 0.71 eV below r²SCAN's, and its conduction-band bottom 0.42 eV above r²SCAN's, whose gap is 5.19 eV with the supercell's settings. These values leave out spin–orbit coupling, which narrows the ground state's gap by 0.05 eV. Unless it is said below, a deep level stays put while those edges move, so its depth changes by that edge's shift.", "The formation energies and levels are from single points in our DFT code with r²SCAN, at the same k-point, on the structures that VASP relaxed: the perfect cell's and the defect's at charges of +1, 0 and −1. The elements' energies are our DFT code's too, as the chemical potentials are. The structures, the spins and the orbitals that decide which states count are VASP's. So are r²SCAN's own gap and band edges above.", "The level (+1/−1) takes more than one electron at once (negative U), and there the charge 0 lies 0.64 eV higher.", "At a charge of +1, it has 1 O at 1.06 Å. At a charge of −1, it has 1 W at 1.76 Å, and one O atom has moved 0.8 Å away from it.", "H₂ is taken as no richer than at 1000 K and 1 bar, and all else is at 0 K. Steam and hydrogen's other gaseous compounds are counted only as solids at 0 K, so in a crystal that hydrogen reduces easily the true formation energy is higher. With the Fermi level less than 1.96 eV above the valence-band top its energy is below zero, so it would form until it had pushed the Fermi level back."]}, "run_times": {"this_property": ["Our DFT code, r²SCAN single point, 5 runs: from 6 s (12 atoms, 4×4×4 k-mesh) to 69 s (61 atoms, 1 k-point, spin-polarised) on 4 vCPUs, summing to 2.5 min.", "Our DFT code, HSE06 single point with band energies (12 atoms, 32 k-points, bands at 3 k-points): 44 s on 16 vCPUs (AMD EPYC).", "Our DFT code, r²SCAN single point with band energies (12 atoms, 5×5×5 k-mesh, bands at 4 k-points): 7 s on 4 vCPUs (AMD EPYC).", "Our DFT code, r²SCAN DFPT Γ-point phonons, permittivity and Born charges with their ground state (12 atoms, 4×4×4 k-mesh, further k-points of its own for the field's response): 21 s on 16 vCPUs (AMD EPYC).", "pydefect, finite-size charge corrections, 10 runs: 2 to 3 s each on 4 vCPUs (AMD EPYC), summing to 25 s.", "Its runs, timed or not, include those on the perfect crystal, and any on an element, but not those behind its hull of competing phases."]}}